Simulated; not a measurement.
{"formula": "Ca3CePu2N6", "space_group": "C2/m", "property": "relaxed structure and formation energy", "method": {"name": "r²SCAN", "program": "dft", "known_error": "On compounds of Pa to Cm in our tests, with or without rVV10, it missed over 50 measured formation enthalpies by 0.07 to 0.08 eV per atom and 147 volumes by 2.2% on average."}, "notes": ["A learned potential took the relaxation's first steps, and DFT finished it. No distortion of lower symmetry was looked for, except any that an order of spins or orbitals brings, so the crystal may be unstable against one.", "The values with spin–orbit coupling rest on a further run, with no atom moved and the spins started along c. All the others leave it out. With Pa to Cm we haven't tested the coupling's effect on the formation energy against measurement, and it can differ much between functionals and between programs.", "The hull is built from a list of measured and predicted phases of these elements, in the same method. Most of those were relaxed by a learned potential and then loosely by DFT, which in a few left the potential's cell as it was.", "In our tests the cohesive energies of Th to Cm missed by up to 1 eV per atom.", "The density takes Pu's mass number as 244.", "A label such as Ca1 counts that element's sites, in the structure's order.", "The formation energy is relative to fcc Ca, fcc Ce, distorted δ-Pu (not its usual form, antiferromagnetic in r²SCAN, unlike the real metal) and N₂ molecules.", "Our list of phases has no other structure of this formula, so none was compared.", "A partly filled 5f shell has several states in r²SCAN, and a calculation can end in one that is up to 0.1 eV per atom above the lowest, with another gap and another ranking of the magnetic orders.", "The moments on plutonium are the spins alone, without the orbital moment, which opposes the spin and is usually as large or larger. The real moments on plutonium, and their order, may be quite different, or they may vanish.", "Plutonium has no stable isotope, so this crystal is radioactive.", "r²SCAN can choose the wrong magnetic order, or give one to a crystal that really has none."], "structure": {"cell": {"a": 15.327, "b": 3.519, "c": 6.979, "beta": 102.68}, "sites": [["Ca", "2a", 0, 0, 0], ["Ca", "4i", 0.3336, 0, 0.6666], ["Ce", "2c", 0, 0, 0.5], ["Pu", "4i", 0.3331, 0, 0.1657], ["N", "4i", 0.1632, 0, 0.6056], ["N", "4i", 0.1728, 0, 0.063], ["N", "4i", 0.4935, 0, 0.2632]], "relaxed_in": "r²SCAN", "before_relaxation": {"source": "a calculated one from the Alexandria database", "space_group": "C2/m", "cell": {"a": 15.301, "b": 3.524, "c": 6.99, "beta": 102.54}, "sites": [["Ca", "2a", 0, 0, 0], ["Ca", "4i", 0.3324, 0, 0.6675], ["Ce", "2c", 0, 0, 0.5], ["Pu", "4i", 0.3323, 0, 0.1654], ["N", "4i", 0.1633, 0, 0.61], ["N", "4i", 0.1757, 0, 0.0631], ["N", "4i", 0.4908, 0, 0.2607]]}}, "values": {"formation_energy_eV_per_atom": -1.476, "energy_above_hull_meV_per_atom": 0, "cohesive_energy_eV_per_atom": 5.26, "band_gap_eV": 0.43, "gap_is_direct": false, "least_direct_gap_eV": 0.48, "density_g_per_cm3": 7.53, "volume_Å3_per_atom": 15.3, "magnetic_order": "ferromagnetic", "kind_of_order_is_decided_in_this_method": true, "net_moment_μB_per_formula_unit": 8.0, "formation_energy_with_spin_orbit_eV_per_atom": -1.507, "band_gap_with_spin_orbit_eV": 0.38, "dimensions_of_bonding": 3, "is_polar": false, "nearest_neighbours_Å": {"Pu–N": 2.36, "Ce–N": 2.4, "Ca–N": 2.55}, "neighbours": {"Ca1 and Ca2": "6 N at 2.55 to 2.60 Å [CaN₆ octahedron, angles 85 to 95°]", "Ce": "6 N (4 at 2.40 and 2 at 2.45 Å), 6 Ca (2 at 3.49 and 4 at 3.50 Å), 2 Ce at 3.52 Å and 4 Pu at 3.53 Å [CeN₆ octahedron, angles 85 to 95°]", "Pu": "6 N (2 at 2.36, 2 at 2.37 and 2 at 2.40 Å), 6 Ca at 3.48 to 3.51 Å, 4 Pu (2 at 3.51 and 2 at 3.52 Å) and 2 Ce at 3.53 Å [PuN₆ octahedron, angles 84 to 96°]", "N1": "2 Pu at 2.37 Å, 1 Ce at 2.45 Å and 3 Ca (1 at 2.55 and 2 at 2.60 Å)", "N2": "3 Pu (2 at 2.36 and 1 at 2.40 Å) and 3 Ca (1 at 2.59 and 2 at 2.60 Å)", "N3": "2 Ce at 2.40 Å, 1 Pu at 2.40 Å and 3 Ca (2 at 2.56 and 1 at 2.59 Å)"}, "shortest_distances_of_other_pairs_Å": {"Ca–Ca": 3.52}, "lowest_mixture_of_other_formulas": [{"formula": "CaPuN2", "space_group": "R-3m", "share_of_atoms": 0.667, "formation_energy_eV_per_atom": -1.448, "structure_is_from": "Alexandria"}, {"formula": "CaCeN2", "space_group": "R-3m", "share_of_atoms": 0.333, "formation_energy_eV_per_atom": -1.522, "structure_is_by_analogy": true}], "energy_above_that_mixture_meV_per_atom": -4}, "notes_on_the_results": {"notes": ["Through its 6 N, Ca1 shares edges with 6 Ca, 2 Ce and 4 Pu, and corners with 4 Ce and 2 Pu. Through its 6 N, Ca2 shares edges with 6 Ca, 2 Ce and 4 Pu, and corners with 1 Ce and 5 Pu. Through its 6 N, Ce shares edges with 6 Ca, 2 Ce and 4 Pu, and corners with 6 Ca. Through its 6 N, Pu shares edges with 6 Ca, 2 Ce and 4 Pu, and corners with 6 Ca.", "The band gap is indirect, from the zone-boundary point k = (0.5, 0.5, 0) to a point near k = (0.07, 0.36, 0.2). Both edges of the gap belong to the majority spin. The least direct gap within one spin lies at a point near k = (0.23, 0.4, 0.19). r²SCAN puts the filled 5f levels of plutonium too high and the empty ones too low, so the real gap may be much wider than r²SCAN's. Here k is in the reciprocal axes of the conventional cell.", "Spin–orbit coupling changes the gap by at most a third, and on average narrows the direct gaps by under a third of the least one, so the bands are taken not to be inverted by it."]}, "run_times": {"relaxation_and_ground_state": ["The learned potential PET-OMat, first guess at the structure, which DFT may not use (12 atoms): 8 s on 4 vCPUs (AMD EPYC).", "r²SCAN single point, 4 runs (12 atoms, spin-polarised): from 88 s (60 k-points) to 2.5 min (80 k-points, light settings) on 4 vCPUs (Intel Xeon), summing to 7.8 min.", "r²SCAN single point, 16 runs (spin-polarised): from 32 s (24 atoms, 40 k-points, light settings) to 2.6 min (48 atoms, 40 k-points, light settings) on 16 vCPUs (Intel Xeon), summing to 16 min.", "r²SCAN relaxation (12 atoms, 120 k-points, spin-polarised, 8 steps): 1.8 min on 16 vCPUs (Intel Xeon).", "r²SCAN single point with band energies, 3 runs (12 atoms, 270 k-points, spin-polarised): from 58 s (bands at 30 k-points) to 1.7 min (bands at 207 k-points) on 16 vCPUs (Intel Xeon), summing to 4.0 min.", "r²SCAN single point with band energies (12 atoms, 80 k-points, bands at 17 k-points, spin-polarised): 2.0 min on 4 vCPUs (Intel Xeon).", "r²SCAN+SOC single point with band energies, 2 runs (12 atoms, 80 k-points): 2.9 min (bands at 17 k-points) and 9.4 min (with a search for the band edges over many further k-points) on 16 vCPUs (Intel Xeon).", "Together these used 9.9 vCPU-hours."]}}